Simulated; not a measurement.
{"formula": "Ca2Pd3AuAl4", "space_group": "P-4m2", "property": "optical response and colour of a metal", "method": {"name": "r²SCAN", "program": "dft", "known_error": "In our tests on 21 metals, its reflectance near 633 nm missed the measured one by 4 percentage points in the median, but by 19 to 28 in copper, TiN and AuAl₂, and in an earlier test by 38 in VN."}, "notes": ["The spectrum is that of independent particles, without local fields or spin–orbit coupling. The free electrons' damping isn't calculated, but taken as 0.1 eV. The transitions between bands are smeared by 0.1 eV, and their lifetimes, which would smooth peaks and dips, are left out.", "A reflectance is a flat surface's at normal incidence, and the colour is that of its mirror reflection in daylight. They and ε are means over polarisations. The film is free-standing and has that mean ε, and the sunlight is AM1.5G. The sphere is far smaller than the wavelength, and a value for a range is a mean over photon energy.", "The lowest plasmon is taken as the first energy at which ε₁ rises through zero with an ε₂ under 2, or under 5 if that zero is sharp. The strongest peak of energy loss can lie far higher. Over 8 eV ε₁ often grazes zero, so the plasmon can be many eV wide, and another zero could have counted. Its energy hasn't been tested against measurement."], "structure": {"cell": {"a": 4.391, "c": 9.985}, "sites": [["Ca", "2g", 0, 0.5, 0.2461], ["Pd", "1a", 0, 0, 0], ["Pd", "2g", 0, 0.5, 0.6265], ["Au", "1b", 0.5, 0.5, 0], ["Al", "1c", 0.5, 0.5, 0.5], ["Al", "1d", 0, 0, 0.5], ["Al", "2g", 0, 0.5, 0.8731]], "relaxed_in": "r²SCAN", "starting_structure": "a calculated one from the Alexandria database"}, "values": {"unscreened_plasma_energy_of_free_electrons_eV": 5.12, "least_unscreened_plasma_energy_over_polarisations_eV": 4.23, "polarisation_of_plasmon_and_onset": "across c", "lowest_plasmon_eV": 11.84, "interband_onset_eV": null, "reflectance_percent": {"450 nm": 65, "550 nm": 73, "633 nm": 73, "650 nm": 75}, "permittivity_at_633_nm": {"ε1": -13, "ε2": 9.8}, "interband_ε2": {"0.5 eV": 129, "0.75 eV": 66, "1 eV": 37, "1.25 eV": 21, "1.5 eV": 15, "2 eV": 9.5, "3 eV": 4.3, "5 eV": 5.3}, "plasmonic_quality_−ε1/ε2_at_633_nm": 1.3, "colour_CIELAB": {"L*": 88, "a*": -3, "b*": 6, "C*": 6}, "sunlight_absorbed_by_an_opaque_piece_percent": 24, "daylight_through_a_10_nm_film_percent": 38, "width_of_hyperbolic_range_eV": 0.0, "absorption_of_a_small_sphere_in_water_um2_per_um3": {"400 to 700 nm": 33, "700 to 1350 nm": 2.9}, "mean_interband_ε2_from_800_to_2500_nm": 46}, "ground_state": {"method": "r²SCAN", "program": "dft", "energy_above_hull_meV_per_atom": 80, "magnetic_order": "none"}, "notes_on_the_results": {"notes": ["The free electrons' plasma energy is 5.12 eV (5.5 across c and 4.2 along c). The plasmon is given for light polarised across c, where the crystal conducts best. That polarisation's ε₁ first rises through zero at 4.18 eV, but with an ε₂ of 4.3 that is too damped to count as a plasmon. With such a loss a zero counts only if its width is under a fifth of its energy, and this one's width is 2.10 eV. The lowest zero that is sharp, or has little loss, is the plasmon at 11.84 eV.", "Up to 8 eV, the mean ε₂ of the transitions between bands has a local peak of 5.7 at 4.8 eV. For light polarised across c, the ε₂ of the transitions between bands is already over 1 at 0.3 eV, the lowest energy that is looked at, so no onset is given. A clear window, in which it stays under 1 just above the plasmon, is looked for only where the plasmon lies under 5 eV.", "At 633 nm, by axis, ε is −11 + 10i across c and −16 + 9.1i along c. Depending on the polarisation, it reflects 70% across c and 80% along c, a contrast of 10 points.", "Between 0.5 and 5 eV, a small sphere of it in water absorbs with its most prominent peak at 3.20 eV, where its cross-section for each volume is 82 μm² per μm³ and ε is −2.2 + 3.2i for the polarisation that absorbs most. The sphere's plasmon needs ε₁ near −3.5 and a small ε₂.", "From 7.37 eV to 7.76 eV, ε₁ is negative for one polarisation and positive for another, and that is the widest of several such stretches. But to count as hyperbolic it has to be larger in size than ε₂ in both, and no such range is 0.05 eV wide. Within that stretch it comes nearest at 7.48 eV, where ε is 0.16 + 3.0i across c and −0.44 + 2.7i along c."]}, "run_times": {"this_property": ["r²SCAN single point with independent-particle optics (10 atoms, 294 k-points, 147-point k-mesh for the optics, 138 bands, k·p interpolation between the k-points): 97 s on 4 vCPUs (AMD EPYC)."]}}